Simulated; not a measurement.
{"formula": "V2O5", "space_group": "Pmmn", "property": "point defect", "of": {"defect": "N on O's site", "site": ["O", "4e", 0.25, 0.5687, 0.9962]}, "method": {"name": "r²SCAN+rVV10 supercell at one k-point, searched from several starting structures in PBEsol, relaxed in VASP, given its energies by single points in our DFT code, corrected for its size, and set against HSE06's band edges", "program": "VASP 6.6.1 for the supercells' structures, with our DFT code for their energies, our DFT code for the band edges and the permittivity, and pydefect 0.10.1 for the correction", "known_error": "Twenty-four acceptors' levels were 0.26 eV from measured ones on average, and mostly too deep; formation energies were 0.5 eV off for Schottky and Frenkel pairs, nearly all in halides, and a like calculation of neutral oxygen vacancies was 0.8 eV off. All those tests but the oxygen vacancies' had VASP's energies for the supercells, and not our DFT code's. The cells weren't relaxed again in our DFT code, which would usually change the energies only slightly."}, "notes": ["Charges from +3 to −1 were calculated, in a supercell of 112 atoms whose images lie 11.0 Å apart. There, at one mean-value k-point, away from Γ, VASP relaxed 15 defect structures with PBEsol, and then, with r²SCAN+rVV10, the best at each charge that the defect held. A relaxation stops, often at its first step in the second functional, once it is predicted to gain under 4 meV more in the first or 8 meV in the second, and that gain is counted. One that runs out of steps may have up to 50 meV left. The size correction (after Kumagai and Oba) uses a static permittivity of 5 to 27 by axis. Of three sites it is on the one that is lowest at a charge of −1, by 0.22 and 0.40 eV in PBEsol. Its other charges were started only there, and on another site its levels may differ.", "No charge more positive than +3 was calculated, though it may reach one, so a level may be missing, and the formation energy too high. Only the nearest neighbours are listed, so longer bonds may be left out. In such a compound of V, HSE06's gap may be too wide as well as too narrow, and the levels' depths err with it. The edges' error also passes into the formation energies of charged states, and of those with a shallow or localised carrier.", "The remaining notes are on the crystal's structure and ground state.", "A real form can lie above another if it is made at high pressure or temperature. DFT can also misrank two forms, as r²SCAN puts rutile above anatase, and hcp Co above bcc.", "In our tests on thirteen oxides of pentavalent V, the gap in r²SCAN was from 13% narrower than the measured one to 30% wider, and more often wider."], "caution": "Some of these results are doubtful; see the notes after them.", "values": {"host_band_gap_eV": 3.26, "stable_charges": null, "transition_levels": [{"charges": "+3/+2", "above_valence_band_eV": null, "below_conduction_band_eV": null}, {"charges": "+2/+1", "above_valence_band_eV": null, "below_conduction_band_eV": null}], "formation_energy_with_fermi_level_at_valence_band_top_eV": {"+3": null, "+2": 0.16, "+1": null}, "formation_energy_with_fermi_level_in_mid_gap_eV": null, "growth_for_these_energies": {"favours_the_defect": "most", "chemical_potentials_from_elements_at_0_K_eV": {"N": -1.03, "O": -1.1}, "in_equilibrium_with": ["N₂ gas at 1000 K and 1 bar", "solid V₃O₇ from the Materials Project"]}, "unpaired_electrons": {"+3": null, "+2": 1}}, "structure": {"origin_choice": 2, "cell": {"a": 3.535, "b": 11.563, "c": 4.222}, "sites": [["V", "4e", 0.25, 0.1018, 0.1119], ["O", "2a", 0.25, 0.25, 0.0065], ["O", "4e", 0.25, 0.1032, 0.4852], ["O", "4e", 0.25, 0.5687, 0.9962]], "relaxed_in": "r²SCAN+rVV10", "starting_structure": "a measured one from the Crystallography Open Database"}, "ground_state": {"method": "r²SCAN+rVV10", "program": "our DFT code", "energy_above_hull_meV_per_atom": 13, "magnetic_order": "none"}, "notes_on_the_results": {"notes": ["Aligned by the mean electrostatic potential, HSE06's valence-band top lies 0.66 eV below r²SCAN+rVV10's, and its conduction-band bottom 0.59 eV above r²SCAN+rVV10's, whose gap is 2.01 eV with the supercell's settings. Unless it is said below, a deep level stays put while those edges move, so its depth changes by that edge's shift.", "The formation energies and levels are from single points in our DFT code with r²SCAN+rVV10, at the same k-point, on the structures that VASP relaxed: the perfect cell's and the defect's at charges of +3, +2, +1, 0 and −1. The elements' energies are our DFT code's too, as the chemical potentials are. The structures, the spins, the orbitals that decide which states count and the relaxation that follows a capture are VASP's. So are r²SCAN's own gap and band edges above.", "The level (+2/+1) isn't given: a further electron may well be held like the one before it, but this method can't show how deeply. Whatever that state's energy, the charges +2 and 0 cross 2.22 eV above the valence-band top and 1.04 eV below the conduction-band bottom.", "At a charge of −1, it has 3 V at 1.83 to 1.97 Å, where O had 3 V at 1.87 to 2.03 Å. At a charge of +2, with one unpaired electron and 69% of the atoms' spin on one O and one N, it has 1 O at 1.27 Å and 2 V at 1.95 to 2.00 Å, where O had 3 V at 1.87 to 2.03 Å (of which 1 V is now 2.61 Å away), and lies 0.6 Å off the site, and one O atom has moved 1.0 Å towards the defect's site. At a charge of +3, it has 1 O at 1.19 Å and 1 V at 2.05 Å, where O had 3 V at 1.87 to 2.03 Å (of which 2 V are now 2.19 to 2.98 Å away), and lies 0.9 Å off the site, and one V atom has moved 1.1 Å off its site.", "The following capture's numbers are only for information, and aren't settled, since the energy of one of its two charges isn't. At a charge of −1 the defect can capture a hole from the valence-band top, which frees 1.90 eV. The atoms then move, by 2.0 amu^½ Å in mass-weighted distance, and give 0.73 eV to phonons, so the emission peaks at 1.17 eV. Of that relaxation, 0.21 eV is the correction for the cell's size, mostly for the ions' polarisation beyond it. The motion and its forces are only those within the cell. By the forces that set off that motion, the phonons' mean energy is 66 meV, and so the Huang–Rhys factor is 11. That makes the band 0.52 eV wide at half its height in the cold, and 0.56 eV at 300 K. The two states' parabolas cross 0.46 eV up, which is the classical barrier to capture without light. Any error in HSE06's gap passes into these energies. This capture is at the level (0/−1), 1.90 eV above the valence-band top and 1.37 eV below the conduction-band bottom. That isn't among the levels above, since the state at a charge of 0 misses being stable by 0.22 eV where it comes nearest. In that state, with one unpaired electron and 51% of the atoms' spin on one N, it has 3 V at 1.91 to 2.06 Å, where O had 3 V at 1.87 to 2.03 Å.", "These further numbers aren't settled. By r²SCAN+rVV10's own states, at +3, +2, +1, 0 and −1, (+2/−1) lies 1.15 eV below the conduction-band bottom, and (+2/+1) lies 0.28 eV inside the conduction band.", "Whether a charge more negative than +1 is stable isn't known, since that turns on an energy that this method can't give.", "These numbers aren't settled, and are only for information. With the Fermi level at the valence-band top, the formation energy came out at 3.17 eV or less at a charge of +1, 4.60 eV at 0 and 6.50 eV at −1. A bound isn't a run's energy, but that of the next charge with a weakly bound carrier added. Counted from the valence-band top, the runs put the level (+2/−1) at 2.11 eV.", "N₂ and O₂ are taken as no richer than at 1000 K and 1 bar, and all else is at 0 K. With the Fermi level near enough to the valence-band top its energy is below zero, so it would form until it had pushed the Fermi level back.", "With two or more holes, this defect may have a lower structure than the search found, since the atoms around it can then bond or move in more ways than were tried. So the values that this is likeliest to change aren't given, and the others are for the structures that were found.", "The remaining notes are on the crystal's structure and ground state.", "The crystal's relaxation began in space group Pmn2_1 with 14 atoms in the primitive cell, and ended within 0.03 Å of the higher symmetry of space group Pmmn.", "The crystal lies 13 meV per atom above another structure of this formula, one from our own calculations in space group P4/n."]}, "run_times": {"this_property": ["Our DFT code, r²SCAN single point, 2 runs (14 atoms): 6 s (48 k-points) and 9 s (224 k-points) on 4 vCPUs (AMD EPYC).", "Our DFT code, r²SCAN single point with band energies (14 atoms, 48 k-points, bands at 97 k-points): 7 s on 16 vCPUs (AMD EPYC).", "Our DFT code, r²SCAN single point with band energies, 3 runs (14 atoms): from 8 s (48 k-points, bands at 31 k-points) to 9 s (120 k-points, bands at 4 k-points) on 4 vCPUs (AMD EPYC), summing to 25 s.", "Our DFT code, HSE06 single point with band energies (14 atoms, 64 k-points, bands at 3 k-points): 49 s on 16 vCPUs (AMD EPYC).", "Our DFT code, r²SCAN DFPT Γ-point phonons, permittivity and Born charges with their ground state (14 atoms, 100 k-points, further k-points of its own for the field's response): 31 s on 16 vCPUs (AMD EPYC).", "pydefect, finite-size charge corrections, 17 runs: 2 to 4 s each on 4 vCPUs (Intel Xeon), summing to 51 s.", "Our DFT code, r²SCAN+rVV10 single point, 6 runs (112 atoms, 1 k-point): from 42 s (charged cell) to 5.0 min (spin-polarised) on 4 vCPUs (Intel Xeon), summing to 17 min.", "Our DFT code, r²SCAN+rVV10 single point with band energies (14 atoms, 120 k-points, bands at 4 k-points): 12 s on 4 vCPUs (Intel Xeon).", "Its runs, timed or not, include those on the perfect crystal, and any on an element, but not those behind its hull of competing phases."]}}